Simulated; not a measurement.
{"formula": "CsMn4O8", "space_group": "C2/m", "property": "Bader charges", "method": {"name": "r²SCAN+U (U = 1.7 eV on Mn), with Bader's analysis of the density", "program": "our DFT code", "known_error": "In our tests on over 100 crystals, our DFT code's and VASP's mean charges of an element differed by 0.01 e in the median, and by about 0.3 e at most, in perchlorates, where our DFT code's match a calculation with all the electrons."}, "notes": ["Sites are numbered by element in the order of the structure's list, and are given only where an element's atoms differ by 0.05 e or more.", "A Bader charge is not an oxidation state: in a salt it's usually smaller, and in an alloy it also counts how the atoms share the space.", "Our own script averages the atoms' charges, and gives any maximum of the density on a bond between two like atoms of a non-metal or metalloid to those atoms.", "The remaining notes are on the crystal's structure and ground state.", "In our tests on oxides, the gap in r²SCAN with a U missed measured ones by 0.5 eV on average, and was about as often too wide as too narrow.", "r²SCAN+U can choose the wrong magnetic order, or give one to a crystal that really has none."], "caution": "The crystal's structure or ground state is in some doubt; see the notes after the results.", "structure": {"cell": {"a": 10.14, "b": 5.711, "c": 7.946, "beta": 113.66}, "sites": [["Cs", "2a", 0, 0, 0], ["Mn", "2c", 0, 0, 0.5], ["Mn", "2d", 0, 0.5, 0.5], ["Mn", "4f", 0.25, 0.25, 0.5], ["O", "4i", 0.2074, 0, 0.6344], ["O", "4i", 0.2725, 0, 0.36], ["O", "8j", 0.0441, 0.2463, 0.3692]], "relaxed_in": "r²SCAN+U (U = 1.7 eV on Mn)", "starting_structure": "a calculated one, made by putting other elements into a structure from the Materials Project or the Crystallography Open Database and relaxing it with the learned potential PET-OMat"}, "values": {"mean_charges_e": {"Cs": 0.93, "Mn": 1.94, "O": -1.09}, "charges_of_unlike_sites_e": {"Mn1": 1.97, "Mn2": 1.83, "Mn3": 1.98, "O1": -1.04, "O2": -1.11, "O3": -1.1}, "mean_basin_volumes_Å3": {"Cs": 37.3, "Mn": 7.1, "O": 14.1}}, "ground_state": {"method": "r²SCAN+U", "program": "our DFT code", "energy_above_hull_meV_per_atom": 15, "magnetic_order": "ferrimagnetic", "kind_of_order_is_decided_in_this_method": false}, "notes_on_the_results": {"notes": ["The basins leave out 15% of the cell, where the density is under 0.001 electrons per bohr³.", "The remaining notes are on the crystal's structure and ground state.", "The magnetic order is undecided, since the lowest states are too close to rank with confidence."]}, "run_times": {"this_property": ["Our DFT code, r²SCAN+U single point with Bader charges (13 atoms, 240 k-points, spin-polarised): 38 s on 16 vCPUs (Intel Xeon)."]}}